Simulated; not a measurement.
{"formula": "CsH3P2O6", "space_group": "P-1", "property": "elastic stiffness", "method": {"name": "r²SCAN, from the stresses under strains of about 1% with the atoms relaxed, at 0 K", "program": "dft", "known_error": "In our tests of r²SCAN on semiconductors and insulators without moments, the bulk modulus was typically 6% from the measured one (167 crystals), and the shear modulus 4%, mostly too high (57)."}, "notes": ["The constants are the independent ones, in Voigt's notation, with x along a and y in the plane of a and b.", "The first three moduli are a polycrystal's, as Hill's means of Reuss's and Voigt's bounds, and they give the sound speeds and the Debye temperature. The hydrostatic bulk modulus is a single crystal's, in the limit of zero pressure. The minimum conductivity is Cahill's estimate of what vibrations alone would carry in the same solid fully disordered, at high temperature, and isn't the crystal's.", "An elastically stable crystal can still have unstable vibrations.", "The remaining notes are on the crystal's structure and ground state.", "The gap in r²SCAN is typically 20 to 30% too narrow, by our tests."], "values": {"bulk_modulus_GPa": 20.3, "shear_modulus_GPa": 9.3, "young_modulus_GPa": 24.3, "poisson_ratio": 0.3, "elastically_stable": true, "elastic_constants_GPa": {"C11": 42.0, "C12": 11.3, "C13": 14.8, "C22": 41.2, "C23": 13.0, "C33": 27.2, "C44": 5.3, "C55": 10.0, "C66": 13.3, "C14": 1.7, "C15": -6.0, "C16": -1.0, "C24": -1.8, "C25": -0.2, "C26": -1.2, "C34": 0.6, "C35": -2.0, "C36": 0.2, "C45": 0.7, "C46": -1.0, "C56": 3.0}, "density_g_per_cm3": 2.84, "hydrostatic_bulk_modulus_GPa": 19.6, "bulk_modulus_bounds_GPa": [19.6, 21.0], "shear_modulus_bounds_GPa": [8.2, 10.5], "universal_anisotropy_index": 1.5, "bulk_over_shear_modulus": 2.18, "young_moduli_along_x_y_z_GPa": [30.0, 32.7, 19.7], "linear_compressibilities_along_x_y_z_per_TPa": [14.1, 12.5, 24.3], "longitudinal_sound_speed_km_per_s": 3.39, "transverse_sound_speed_km_per_s": 1.81, "mean_sound_speed_km_per_s": 2.02, "debye_temperature_K": 248, "minimum_lattice_thermal_conductivity_W_per_m_K": 0.66}, "structure": {"cell": {"a": 7.468, "b": 7.588, "c": 7.822, "alpha": 88.66, "beta": 64.75, "gamma": 61.62}, "sites": [["Cs", "2i", 0.0403, 0.3026, 0.2704], ["H", "2i", 0.0901, 0.7945, 0.2584], ["H", "2i", 0.3841, 0.2107, 0.8257], ["H", "2i", 0.4585, 0.7097, 0.6775], ["P", "2i", 0.3482, 0.0323, 0.6356], ["P", "2i", 0.4552, 0.5712, 0.1435], ["O", "2i", 0.1384, 0.2105, 0.6382], ["O", "2i", 0.2398, 0.7944, 0.1977], ["O", "2i", 0.3446, 0.41, 0.876], ["O", "2i", 0.3353, 0.8346, 0.6458], ["O", "2i", 0.3828, 0.4503, 0.2873], ["O", "2i", 0.4002, 0.0672, 0.8009]], "relaxed_in": "r²SCAN", "starting_structure": "a calculated one from the Materials Project"}, "ground_state": {"method": "r²SCAN", "program": "dft", "energy_above_hull_meV_per_atom": 38, "magnetic_order": "none"}, "run_times": {"this_property": ["r²SCAN relaxation in a fixed cell for the elastic constants, 13 runs (24 atoms, 4×4×4 k-mesh): from 19 s to 42 s (both of those: 8 steps) on 16 vCPUs (AMD EPYC), summing to 6.0 min."]}}